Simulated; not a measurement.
{"formula": "C10H8F3NO", "space_group": "P-1", "property": "orbital make-up of the electronic states", "method": {"name": "r²SCAN+rVV10, with Löwdin's projections of the states", "program": "our DFT code", "known_error": "In our tests on 61 crystals, our DFT code and VASP agreed within 0.05 eV on a centre and 1 point on a share nine times in ten, but another choice of orbitals often changes a share by 10 to 60% of itself, and typically moves a centre by 0.1 eV, or by 0.3 for an early metal's d and 0.7 for a metal's p."}, "notes": ["Our DFT code projects the states on free atoms' orbitals, made orthogonal by Löwdin's method, and our own script averages over energy, so counts and shares are approximate.", "A shell's centre is the mean energy of the middle 80% of its filled states, over all its element's atoms, and its marks are the means around their 10% and 90% points. Its count includes its share of the bonds, so a formally empty shell has one too.", "Energies are from the valence-band top, and states are counted down to −12 eV. A shell may have gaps between its marks, so its centre is a mean and needn't be a level. Weight in a distant band can pull a mark far out, and the centre too.", "The shares of the highest filled and the lowest empty state are means over any states that are degenerate with them. Those within 0.3 eV can differ, since a flatter band nearby can outweigh that state.", "The rest of the states lies in shells that aren't named, such as most elements' outer s, or in no orbital, as between the atoms.", "The remaining notes are on the crystal's structure and ground state.", "In a crystal of molecules, the gap in r²SCAN+rVV10 was typically 35 to 45% narrower than by G₀W₀ in our tests."], "caution": "Some of these results are doubtful; see the notes after them.", "structure": {"cell": {"a": 6.415, "b": 7.39, "c": 9.689, "alpha": 73.28, "beta": 77.42, "gamma": 82.39}, "sites": [["C", "2i", 0.0488, 0.2257, 0.4882], ["C", "2i", 0.0894, 0.8057, 0.2156], ["C", "2i", 0.1145, 0.6478, 0.7211], ["C", "2i", 0.1145, 0.1209, 0.7327], ["C", "2i", 0.156, 0.7004, 0.4613], ["C", "2i", 0.1867, 0.1343, 0.5839], ["C", "2i", 0.226, 0.7161, 0.313], ["C", "2i", 0.2697, 0.6087, 0.5865], ["C", "2i", 0.2711, 0.2214, 0.2502], ["C", "2i", 0.2804, 0.2845, 0.0819], ["H", "2i", 0.0764, 0.5184, 0.8072], ["H", "2i", 0.143, 0.8189, 0.0995], ["H", "2i", 0.1785, 0.7442, 0.7649], ["H", "2i", 0.2211, 0.0506, 0.8081], ["H", "2i", 0.3017, 0.4568, 0.598], ["H", "2i", 0.3438, 0.0743, 0.5459], ["H", "2i", 0.3855, 0.6602, 0.2728], ["H", "2i", 0.422, 0.669, 0.5719], ["O", "2i", 0.4355, 0.1488, 0.2941], ["N", "2i", 0.0835, 0.2603, 0.334], ["F", "2i", 0.1176, 0.232, 0.0387], ["F", "2i", 0.2787, 0.4751, 0.0316], ["F", "2i", 0.4611, 0.2114, 0.0143]], "relaxed_in": "r²SCAN+rVV10", "starting_structure": "a measured one from the Crystallography Open Database"}, "values": {"filled_shells": {"C 2p": {"electrons_per_atom": 2.6, "centre_eV": -5.24, "lower_mark_eV": -10.0, "upper_mark_eV": -1.3}, "H 1s": {"electrons_per_atom": 0.7, "centre_eV": -5.7, "lower_mark_eV": -10.2, "upper_mark_eV": -2.9}, "O 2p": {"electrons_per_atom": 4.6, "centre_eV": -3.61, "lower_mark_eV": -6.9, "upper_mark_eV": -1.1}, "N 2p": {"electrons_per_atom": 3.3, "centre_eV": -5.99, "lower_mark_eV": -11.3, "upper_mark_eV": -0.8}, "F 2p": {"electrons_per_atom": 5.1, "centre_eV": -6.65, "lower_mark_eV": -10.2, "upper_mark_eV": -4.9}}, "shares_within_0.3_eV_of_the_valence_band_top_percent": {"C 2p": 63, "N 2p": 18, "O 2p": 12, "H 1s": 6, "the rest": 1}, "shares_within_0.3_eV_of_the_conduction_band_bottom_percent": {"C 2p": 70, "O 2p": 17, "F 2p": 3, "N 2p": 3, "H 1s": 1, "the rest": 5}, "shares_of_the_highest_filled_state_percent": {"C 2p": 70, "N 2p": 15, "O 2p": 9, "H 1s": 5, "the rest": 1}, "shares_of_the_lowest_empty_state_percent": {"C 2p": 71, "O 2p": 17, "F 2p": 3, "N 2p": 2, "H 1s": 1, "the rest": 6}}, "ground_state": {"method": "r²SCAN+rVV10", "program": "our DFT code", "energy_above_hull_meV_per_atom": 288, "magnetic_order": "none"}, "notes_on_the_results": {"notes": ["What a shell has below the lowest energy that is counted, as in the 2s bands of N, O and F, is left out, so its count can be short. That limit may run through a band here, so the marks and centres of C 2p, H 1s, N 2p and F 2p may depend on it.", "The remaining notes are on the crystal's structure and ground state.", "Its volume ends 11% smaller than in the measured structure from which it began. The calculation leaves out thermal and zero-point expansion."]}, "run_times": {"this_property": ["Our DFT code, r²SCAN+rVV10 single point with density of states (46 atoms, 48 k-points, 432-point k-mesh for the density of states): 4.1 min on 16 vCPUs (Intel Xeon)."]}}